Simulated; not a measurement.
{"formula": "Hf2Pd8P", "space_group": "Immm", "property": "relaxed structure and formation energy", "method": {"name": "r²SCAN", "program": "dft", "known_error": "On alloys and other crystals with few anions or none in our tests, it missed measured formation enthalpies by 0.05 eV per atom and volumes by 1.5% on average. Its competing phases and elements may have used any of our builds. Put on one zero, their energies agreed within 0.13 meV per atom in nine of ten, but about one magnetic run in fifty ended in another state."}, "notes": ["A learned potential took the relaxation's first steps, and DFT finished it. No distortion of lower symmetry was looked for, except any that an order of spins or orbitals brings, so the crystal may be unstable against one.", "The values with spin–orbit coupling rest on a further run, with no atom moved. All the others leave it out.", "The hull is built from a list of measured and predicted phases of these elements, in the same method. Most of those were relaxed by a learned potential and then loosely by DFT, which in a few left the potential's cell as it was.", "In our tests the cohesive energies of 22 transition metals missed by 0.4 eV per atom on average, and a compound carries its elements' errors in proportion.", "The states at the Fermi level are averaged over about 0.1 eV.", "A label such as Pd1 counts that element's sites, in the structure's order.", "The formation energy is relative to hcp Hf, fcc Pd (ferromagnetic in r²SCAN, unlike the real metal; the moments lower that metal by about 10 meV per Pd atom) and black P (measured enthalpies usually start from red P or else from white P, which lies higher).", "Our list of phases has no other structure of this formula, so none was compared."], "structure": {"cell": {"a": 4.597, "b": 5.633, "c": 13.456}, "sites": [["Hf", "4i", 0, 0, 0.188], ["Pd", "4g", 0, 0.255, 0], ["Pd", "4j", 0.5, 0, 0.3084], ["Pd", "8l", 0, 0.2565, 0.3708], ["P", "2c", 0.5, 0.5, 0]], "relaxed_in": "r²SCAN", "before_relaxation": {"source": "a calculated one from the Alexandria database", "space_group": "Immm", "cell": {"a": 4.625, "b": 5.673, "c": 13.56}, "sites": [["Hf", "4i", 0, 0, 0.1879], ["Pd", "4g", 0, 0.2548, 0], ["Pd", "4j", 0.5, 0, 0.3082], ["Pd", "8l", 0, 0.2565, 0.3705], ["P", "2c", 0.5, 0.5, 0]]}}, "values": {"formation_energy_eV_per_atom": -0.733, "energy_above_hull_meV_per_atom": 63, "cohesive_energy_eV_per_atom": 5.18, "band_gap_eV": 0.0, "states_at_fermi_level_per_eV_per_atom": 0.25, "unenhanced_sommerfeld_coefficient_mJ_per_K2_per_mol_of_atoms": 0.58, "density_g_per_cm3": 11.81, "volume_Å3_per_atom": 15.84, "magnetic_order": "none", "formation_energy_with_spin_orbit_eV_per_atom": -0.731, "band_gap_with_spin_orbit_eV": 0.0, "states_at_fermi_level_with_spin_orbit_per_eV_per_atom": 0.25, "dimensions_of_bonding": 3, "is_polar": false, "nearest_neighbours_Å": {"Pd–P": 2.26, "Pd–Pd": 2.74, "Hf–Pd": 2.79}, "neighbours": {"Hf": "12 Pd at 2.79 to 2.91 Å [anticuboctahedron]", "Pd1": "2 P at 2.68 Å, 8 Pd at 2.76 to 2.92 Å and 2 Hf at 2.91 Å", "Pd2": "8 Pd (2 at 2.77, 4 at 2.84 and 2 at 2.92 Å) and 4 Hf (2 at 2.81 and 2 at 2.82 Å) [anticuboctahedron]", "Pd3": "1 P at 2.26 Å, 7 Pd at 2.74 to 2.89 Å and 3 Hf (2 at 2.79 and 1 at 2.85 Å)", "P": "8 Pd (4 at 2.26 and 4 at 2.68 Å) [distorted PPd₈ cube]"}, "lowest_mixture_of_other_formulas": [{"formula": "HfPd5P", "space_group": "P4/mmm", "share_of_atoms": 0.636, "formation_energy_eV_per_atom": -0.747, "structure_is_from": "Alexandria"}, {"formula": "HfPd3", "space_group": "P6_3/mmc", "share_of_atoms": 0.364, "formation_energy_eV_per_atom": -0.881, "structure_is_from": "the Materials Project"}], "energy_above_that_mixture_meV_per_atom": 63}, "notes_on_the_results": {"notes": ["No lower state came from starting with parallel spins."]}, "run_times": {"relaxation_and_ground_state": ["The learned potential PET-MAD, first guess at the structure, which DFT may not use (11 atoms): 13 s on 4 vCPUs (Intel Xeon).", "r²SCAN single point, 5 runs (11 atoms): from 7 s (200 k-points, light settings) to 32 s (200 k-points, spin-polarised, light settings) on 4 vCPUs, summing to 1.8 min.", "r²SCAN relaxation (11 atoms, 240 k-points, 5 steps): 14 s on 16 vCPUs (Intel Xeon).", "r²SCAN single point with band energies (11 atoms, 240 k-points, bands at 220 k-points): 15 s on 16 vCPUs (Intel Xeon).", "r²SCAN single point with density of states (11 atoms, 135 k-points, 1,080-point k-mesh for the density of states): 13 s on 16 vCPUs (Intel Xeon).", "r²SCAN+SOC single point with density of states (11 atoms, 135 k-points, 1,080-point k-mesh for the density of states): 64 s on 16 vCPUs (Intel Xeon).", "Together these used 36 vCPU-minutes."]}}